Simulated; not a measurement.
{"material": "YScO₃/CaHfO₃ on CaHfO₃(001)", "family": "junctions of perovskite oxides", "design": {"substrate": "CaHfO3", "face": "001", "first": "YScO3", "second": "CaHfO3"}, "junction": "YScO₃/CaHfO₃ on CaHfO₃(001)", "structure": "perovskite", "substrate": "CaHfO₃", "face": "(001)", "method": {"program": "dft", "version": "0.2.0 for most permittivities and relaxations of superlattices", "settings": "PAW at 520 eV. Each layer is relaxed in r²SCAN as a strained bulk crystal. Its band edges are those of a dielectric-dependent hybrid, which is PBE0 with its share of exact exchange set once to the inverse of the layer's electronic permittivity in r²SCAN. r²SCAN adds the shifts from a finer k-mesh and from spin–orbit coupling. The potentials at the atoms of an r²SCAN superlattice line up the two layers, whose middles are held while the interfaces relax, and the barriers are the mean of its two interfaces'."}, "check_against_measurements": {"summary": "The barrier for holes was compared with five measured junctions (Schafranek et al., 2011; Treske et al., 2015; Baniecki et al., 2017; Kim et al., 2019; Hoffmann et al., 2026), which are too few for a verdict. Two of the five are photoemission values that their authors think 0.3 and 0.4 eV too small, and two more junctions were left out since laboratories disagree. Its mean error was 0.58 eV in a value, more than the measured values' mean size of 0.34 eV, and 0.43 eV in a change between two junctions, which beats predicting no change (0.73 eV) only through one of the five. Two barriers calculated as 1.1 eV were measured as 0.16 and 0.30 eV, and one calculated as −0.54 eV as 0.15 eV. HSE06, which hadn't been chosen beforehand, did better on the same five, with 0.37 eV in a value and 0.16 eV in a change. The barrier for electrons did worse than predicting no change, with a mean error of 1.2 eV on six junctions, whose values were derived from valence offsets and gaps, or from tunnelling fits that their authors call underestimates (Kim et al., 2017 and 2019; Cho et al., 2021). Alloys and the gaps are unchecked.", "properties": {"barrier for holes": {"bar": "missed, with too few cases, an error in a change of 0.43 eV, against a bar of 0.35 and 0.73 for predicting no change, and an error in a value of 0.58 eV, against a bar of 0.17", "least_change_taken_as_resolved": "0.75 eV"}}, "failed": {"barrier for electrons": "an error in a change of 0.83 eV, against a bar of 0.13 and 0.27 for predicting no change"}}, "warnings": "An alloy is one small ordered cell, the interfaces are undoped, and the atoms don't vibrate. Whether a layer could be grown, or would relax its strain, separate or take another structure, is untested. Each bulk layer keeps a centre of inversion, so a ferroelectric is calculated unpolarised. The superlattice's free planes can polarise. In five junctions with a titanate, barring their moves in the plane changed the r²SCAN line-up by up to 0.05 eV. Relaxed in the DFT code's r²SCAN, eleven alloys' lattice constants lay from 0.1% below to 0.8% above the interpolated ones, so an alloy's strains can be out by that much. Two B cations in equal amounts are in rock-salt order, whose gap may be far from a random alloy's. The layers share an AO plane at one interface and a BO₂ plane at the other, and the barriers are the mean of the two. Those planes leave no charge even where the cations' valences differ, so any electron gas is left out.", "definitions": "The barrier for electrons is the second layer's conduction edge less the first's, and that for holes is the first's valence edge less the second's. Of the four methods, the last is the result, and the only one that the check against measurements speaks of. The substrate only sets the lattice in the plane. Strain is positive under tension, against a lattice that in an alloy is interpolated linearly between calculated ones.", "barriers_from_the_first_layer_into_the_second_eV": {"r²SCAN": {"electrons": -0.292, "holes": 0.482}, "HSE06": {"electrons": -0.451, "holes": 0.515}, "dielectric-dependent hybrid": {"electrons": -0.377, "holes": 0.605}, "that hybrid with spin–orbit coupling": {"electrons": -0.405, "holes": 0.569}}, "calculated_alignment": "staggered (type II)", "layers": [{"material": "YScO₃", "is_an_ordered_model_of_an_alloy": false, "strains_along_the_cell_vectors_in_the_plane_percent": [1.2, 1.2], "principal_strains_in_the_plane_percent": [1.2, 1.2], "strain_along_the_growth_percent": -0.83, "mean_bonds_A": {"Sc–O": 2.11}, "mean_B_O_B_angles_degrees": {"in the plane": 141.9, "across the plane": 135.8}, "electronic_permittivity_r2scan": 4.36, "share_of_exact_exchange": 0.229, "orbitals_of_the_edges_r2scan": {"valence": {"O 2p": 0.988, "Y 4d": 0.007}, "conduction": {"O 2p": 0.058, "Sc 3d": 0.816, "Y 4d": 0.126}}, "gap_eV": {"r²SCAN": 4.755, "HSE06": 5.996, "dielectric-dependent hybrid": 6.537, "that hybrid with spin–orbit coupling": 6.534}, "structure_before_relaxing_A": {"symbols": ["O", "O", "O", "O", "O", "O", "O", "O", "O", "O", "O", "O", "Sc", "Sc", "Sc", "Sc", "Y", "Y", "Y", "Y"], "cell": [[5.641, 0.0, 0.0], [0.0, 5.641, 0.0], [0.0, 0.0, 7.826688]], "positions": [[1.269225, 1.551275, -0.195663], [4.089725, 1.269225, 0.195663], [1.551275, 4.371775, -0.195663], [4.371775, 4.089725, 0.195663], [0.282056, 0.0, 1.956672], [2.538444, 2.8205, 1.956672], [1.269225, 1.551275, 4.109007], [4.089725, 1.269225, 3.717681], [1.551275, 4.371775, 4.109007], [4.371775, 4.089725, 3.717681], [-0.282056, 0.0, 5.870016], [3.102556, 2.8205, 5.870016], [0.0, 0.0, 0.0], [2.8205, 2.8205, 0.0], [0.0, 0.0, 3.913344], [2.8205, 2.8205, 3.913344], [2.8205, 0.0, 1.956672], [0.0, 2.8205, 1.956672], [2.8205, 0.0, 5.870016], [0.0, 2.8205, 5.870016]]}, "structure_after_relaxing_A": {"symbols": ["O", "O", "O", "O", "O", "O", "O", "O", "O", "O", "O", "O", "Sc", "Sc", "Sc", "Sc", "Y", "Y", "Y", "Y"], "cell": [[5.641, 0.0, 0.0], [0.0, 5.641, 0.0], [0.0, 0.0, 7.817502]], "positions": [[1.086129, 1.741063, 7.307936], [3.906629, 1.079437, 0.509565], [1.734371, 4.561563, 7.307936], [4.554871, 3.899937, 0.509565], [0.724414, 0.324091, 1.954375], [2.096086, 3.144591, 1.954375], [1.086129, 1.741063, 4.418316], [3.906629, 1.079437, 3.399185], [1.734371, 4.561563, 4.418316], [4.554871, 3.899937, 3.399185], [4.916586, -0.324091, 5.863126], [3.544914, 2.496409, 5.863126], [0.0, -0.0, -0.0], [2.8205, 2.8205, -0.0], [0.0, -0.0, 3.908751], [2.8205, 2.8205, 3.908751], [2.890553, -0.313146, 1.954375], [-0.070053, 2.507354, 1.954375], [2.750447, 0.313146, 5.863126], [0.070053, 3.133646, 5.863126]]}}, {"material": "CaHfO₃", "is_an_ordered_model_of_an_alloy": false, "strains_along_the_cell_vectors_in_the_plane_percent": [0.0, 0.0], "principal_strains_in_the_plane_percent": [0.0, 0.0], "strain_along_the_growth_percent": -0.04, "mean_bonds_A": {"Hf–O": 2.082}, "mean_B_O_B_angles_degrees": {"in the plane": 147.2, "across the plane": 145.7}, "electronic_permittivity_r2scan": 4.09, "share_of_exact_exchange": 0.245, "orbitals_of_the_edges_r2scan": {"valence": {"O 2p": 0.982, "Hf 5p": 0.007, "Hf 4f": 0.009}, "conduction": {"O 2p": 0.034, "Hf 5d": 0.966}}, "gap_eV": {"r²SCAN": 4.946, "HSE06": 6.06, "dielectric-dependent hybrid": 6.765, "that hybrid with spin–orbit coupling": 6.698}, "structure_before_relaxing_A": {"symbols": ["O", "O", "O", "O", "O", "O", "O", "O", "O", "O", "O", "O", "Hf", "Hf", "Hf", "Hf", "Ca", "Ca", "Ca", "Ca"], "cell": [[5.641, 0.0, 0.0], [0.0, 5.641, 0.0], [0.0, 0.0, 7.977]], "positions": [[1.269225, 1.551275, -0.199439], [4.089725, 1.269225, 0.199439], [1.551275, 4.371775, -0.199439], [4.371775, 4.089725, 0.199439], [0.28203, 0.0, 1.99425], [2.53847, 2.8205, 1.99425], [1.269225, 1.551275, 4.187939], [4.089725, 1.269225, 3.789061], [1.551275, 4.371775, 4.187939], [4.371775, 4.089725, 3.789061], [-0.28203, 0.0, 5.98275], [3.10253, 2.8205, 5.98275], [0.0, 0.0, 0.0], [2.8205, 2.8205, 0.0], [0.0, 0.0, 3.9885], [2.8205, 2.8205, 3.9885], [2.8205, 0.0, 1.99425], [0.0, 2.8205, 1.99425], [2.8205, 0.0, 5.98275], [0.0, 2.8205, 5.98275]]}, "structure_after_relaxing_A": {"symbols": ["O", "O", "O", "O", "O", "O", "O", "O", "O", "O", "O", "O", "Hf", "Hf", "Hf", "Hf", "Ca", "Ca", "Ca", "Ca"], "cell": [[5.641, 0.0, 0.0], [0.0, 5.641, 0.0], [0.0, 0.0, 7.97383]], "positions": [[1.128593, 1.690148, 7.54097], [3.949093, 1.130352, 0.43286], [1.691907, 4.510648, 7.54097], [4.512407, 3.950852, 0.43286], [0.578822, 0.209228, 1.993457], [2.241678, 3.029728, 1.993457], [1.128593, 1.690148, 4.419775], [3.949093, 1.130352, 3.554055], [1.691907, 4.510648, 4.419775], [4.512407, 3.950852, 3.554055], [5.062178, -0.209228, 5.980372], [3.399322, 2.611272, 5.980372], [0.0, 0.0, -0.0], [2.8205, 2.8205, -0.0], [0.0, 0.0, 3.986915], [2.8205, 2.8205, 3.986915], [2.877977, -0.253502, 1.993457], [-0.057477, 2.566998, 1.993457], [2.763023, 0.253502, 5.980372], [0.057477, 3.074002, 5.980372]]}}], "superlattice": {"thicknesses_A": {"CaHfO₃": 21.9, "YScO₃": 25.4}, "atoms_held": [1, 3, 6, 8, 11, 14, 17, 20, 23, 26, 29, 31, 34, 36, 39, 42, 45, 48, 51, 53, 56, 59, 63, 66, 70, 73, 76, 79, 82, 85, 89, 92, 95, 98, 102, 105, 108, 111, 115, 118], "structure_before_relaxing_A": {"symbols": ["O", "O", "O", "O", "O", "O", "O", "O", "O", "O", "O", "O", "O", "O", "O", "O", "O", "O", "O", "O", "O", "O", "O", "O", "O", "O", "O", "O", "O", "O", "O", "O", "O", "Hf", "Hf", "Hf", "Hf", "Hf", "Hf", "Hf", "Hf", "Hf", "Hf", "Hf", "Ca", "Ca", "Ca", "Ca", "Ca", "Ca", "Ca", "Ca", "Ca", "Ca", "Ca", "O", "O", "O", "O", "O", "O", "O", "O", "O", "O", "O", "O", "O", "O", "O", "O", "O", "O", "O", "O", "O", "O", "O", "O", "O", "O", "O", "O", "O", "O", "O", "O", "O", "O", "O", "O", "O", "O", "O", "Sc", "Sc", "Sc", "Sc", "Sc", "Sc", "Sc", "Sc", "Sc", "Sc", "Sc", "Sc", "Sc", "Y", "Y", "Y", "Y", "Y", "Y", "Y", "Y", "Y", "Y", "Y", "Y", "Y"], "cell": [[5.641, 0.0, 0.0], [0.0, 5.641, 0.0], [0.0, 0.0, 47.334914]], "positions": [[1.128593, 1.690148, 46.902054], [1.128593, 1.690148, 7.54097], [1.128593, 1.690148, 15.5148], [3.949093, 1.130352, 8.40669], [3.949093, 1.130352, 16.38052], [1.691907, 4.510648, 46.902054], [1.691907, 4.510648, 7.54097], [1.691907, 4.510648, 15.5148], [4.512407, 3.950852, 8.40669], [4.512407, 3.950852, 16.38052], [0.578822, 0.209228, 1.993457], [0.578822, 0.209228, 9.967287], [0.578822, 0.209228, 17.941117], [2.241678, 3.029728, 1.993457], [2.241678, 3.029728, 9.967287], [2.241678, 3.029728, 17.941117], [1.128593, 1.690148, 4.419775], [1.128593, 1.690148, 12.393605], [1.128593, 1.690148, 20.367435], [3.949093, 1.130352, 3.554055], [3.949093, 1.130352, 11.527885], [3.949093, 1.130352, 19.501715], [1.691907, 4.510648, 4.419775], [1.691907, 4.510648, 12.393605], [1.691907, 4.510648, 20.367435], [4.512407, 3.950852, 3.554055], [4.512407, 3.950852, 11.527885], [4.512407, 3.950852, 19.501715], [5.062178, 5.431772, 5.980372], [5.062178, 5.431772, 13.954202], [3.399322, 2.611272, 5.980372], [3.399322, 2.611272, 13.954202], [3.399322, 2.611272, 21.928032], [0.0, 0.0, 0.0], [0.0, 0.0, 7.97383], [0.0, 0.0, 15.94766], [2.8205, 2.8205, 7.97383], [2.8205, 2.8205, 15.94766], [0.0, 0.0, 3.986915], [0.0, 0.0, 11.960745], [0.0, 0.0, 19.934575], [2.8205, 2.8205, 3.986915], [2.8205, 2.8205, 11.960745], [2.8205, 2.8205, 19.934575], [2.877977, 5.387498, 1.993457], [2.877977, 5.387498, 9.967287], [2.877977, 5.387498, 17.941117], [5.583523, 2.566998, 1.993457], [5.583523, 2.566998, 9.967287], [5.583523, 2.566998, 17.941117], [2.763023, 0.253502, 5.980372], [2.763023, 0.253502, 13.954202], [0.057477, 3.074002, 5.980372], [0.057477, 3.074002, 13.954202], [0.057477, 3.074002, 21.928032], [1.086129, 1.741063, 23.372842], [1.086129, 1.741063, 31.190344], [1.086129, 1.741063, 39.007846], [3.906629, 1.079437, 24.391973], [3.906629, 1.079437, 32.209475], [3.906629, 1.079437, 40.026977], [3.906629, 1.079437, 0.509565], [1.734371, 4.561563, 23.372842], [1.734371, 4.561563, 31.190344], [1.734371, 4.561563, 39.007846], [4.554871, 3.899937, 24.391973], [4.554871, 3.899937, 32.209475], [4.554871, 3.899937, 40.026977], [4.554871, 3.899937, 0.509565], [0.724414, 0.324091, 25.836783], [0.724414, 0.324091, 33.654285], [0.724414, 0.324091, 41.471787], [2.096086, 3.144591, 25.836783], [2.096086, 3.144591, 33.654285], [2.096086, 3.144591, 41.471787], [1.086129, 1.741063, 28.300724], [1.086129, 1.741063, 36.118226], [1.086129, 1.741063, 43.935728], [3.906629, 1.079437, 27.281593], [3.906629, 1.079437, 35.099095], [3.906629, 1.079437, 42.916597], [1.734371, 4.561563, 28.300724], [1.734371, 4.561563, 36.118226], [1.734371, 4.561563, 43.935728], [4.554871, 3.899937, 27.281593], [4.554871, 3.899937, 35.099095], [4.554871, 3.899937, 42.916597], [4.916586, 5.316909, 21.928032], [4.916586, 5.316909, 29.745534], [4.916586, 5.316909, 37.563036], [4.916586, 5.316909, 45.380538], [3.544914, 2.496409, 29.745534], [3.544914, 2.496409, 37.563036], [3.544914, 2.496409, 45.380538], [-0.0, -0.0, 23.882408], [-0.0, -0.0, 31.69991], [-0.0, -0.0, 39.517412], [2.8205, 2.8205, 23.882408], [2.8205, 2.8205, 31.69991], [2.8205, 2.8205, 39.517412], [2.8205, 2.8205, 0.0], [-0.0, -0.0, 27.791159], [-0.0, -0.0, 35.608661], [-0.0, -0.0, 43.426163], [2.8205, 2.8205, 27.791159], [2.8205, 2.8205, 35.608661], [2.8205, 2.8205, 43.426163], [2.890553, 5.327854, 25.836783], [2.890553, 5.327854, 33.654285], [2.890553, 5.327854, 41.471787], [5.570947, 2.507354, 25.836783], [5.570947, 2.507354, 33.654285], [5.570947, 2.507354, 41.471787], [2.750447, 0.313146, 21.928032], [2.750447, 0.313146, 29.745534], [2.750447, 0.313146, 37.563036], [2.750447, 0.313146, 45.380538], [0.070053, 3.133646, 29.745534], [0.070053, 3.133646, 37.563036], [0.070053, 3.133646, 45.380538]]}, "structure_after_relaxing_A": {"symbols": ["O", "O", "O", "O", "O", "O", "O", "O", "O", "O", "O", "O", "O", "O", "O", "O", "O", "O", "O", "O", "O", "O", "O", "O", "O", "O", "O", "O", "O", "O", "O", "O", "O", "Hf", "Hf", "Hf", "Hf", "Hf", "Hf", "Hf", "Hf", "Hf", "Hf", "Hf", "Ca", "Ca", "Ca", "Ca", "Ca", "Ca", "Ca", "Ca", "Ca", "Ca", "Ca", "O", "O", "O", "O", "O", "O", "O", "O", "O", "O", "O", "O", "O", "O", "O", "O", "O", "O", "O", "O", "O", "O", "O", "O", "O", "O", "O", "O", "O", "O", "O", "O", "O", "O", "O", "O", "O", "O", "O", "Sc", "Sc", "Sc", "Sc", "Sc", "Sc", "Sc", "Sc", "Sc", "Sc", "Sc", "Sc", "Sc", "Y", "Y", "Y", "Y", "Y", "Y", "Y", "Y", "Y", "Y", "Y", "Y", "Y"], "cell": [[5.641, 0.0, 0.0], [0.0, 5.641, 0.0], [0.0, 0.0, 47.334914]], "positions": [[1.119377, 1.631725, 46.797073], [1.128593, 1.690148, 7.54097], [1.127854, 1.696759, 15.52174], [3.949093, 1.130352, 8.40669], [3.956599, 1.138902, 16.381257], [1.660778, 4.481338, 46.800762], [1.691907, 4.510648, 7.54097], [1.695791, 4.51541, 15.513144], [4.512407, 3.950852, 8.40669], [4.513199, 3.95549, 16.371149], [0.555395, 0.219125, 1.991239], [0.578822, 0.209228, 9.967287], [0.590678, 0.210024, 17.941279], [2.259683, 3.047422, 2.004558], [2.241678, 3.029728, 9.967287], [2.237309, 3.045454, 17.945673], [1.119474, 1.697725, 4.410007], [1.128593, 1.690148, 12.393605], [1.188888, 1.660194, 20.409508], [3.935565, 1.117942, 3.565034], [3.949093, 1.130352, 11.527885], [3.973561, 1.138952, 19.482296], [1.691719, 4.520332, 4.413668], [1.691907, 4.510648, 12.393605], [1.758559, 4.562562, 20.427742], [4.525456, 3.944601, 3.570712], [4.512407, 3.950852, 11.527885], [4.544437, 3.949313, 19.453466], [5.059752, 5.435121, 5.984666], [5.062178, 5.431772, 13.954202], [3.396561, 2.611741, 5.984239], [3.399322, 2.611272, 13.954202], [3.45104, 2.537437, 21.881225], [-0.046746, -0.023842, 0.029904], [0.0, 0.0, 7.97383], [0.004652, -0.001021, 15.947476], [2.8205, 2.8205, 7.97383], [2.821712, 2.824827, 15.947972], [-0.010676, 0.002562, 4.000671], [0.0, 0.0, 11.960745], [-0.001438, -0.002161, 19.94142], [2.821983, 2.820692, 3.975034], [2.8205, 2.8205, 11.960745], [2.856207, 2.842916, 19.938158], [2.838526, 5.373982, 2.020375], [2.877977, 5.387498, 9.967287], [2.886854, 5.398868, 17.932492], [5.631873, 2.582597, 2.03056], [5.583523, 2.566998, 9.967287], [5.591037, 2.559153, 17.910657], [2.760152, 0.258072, 5.978734], [2.763023, 0.253502, 13.954202], [0.054204, 3.073797, 5.979843], [0.057477, 3.074002, 13.954202], [0.069439, 3.06776, 22.006583], [1.185645, 1.653207, 23.384951], [1.086129, 1.741063, 31.190344], [1.084569, 1.741713, 39.009741], [3.941661, 1.074229, 24.33888], [3.906629, 1.079437, 32.209475], [3.909967, 1.080074, 40.025254], [3.845498, 0.975846, 0.359394], [1.803404, 4.580421, 23.438664], [1.734371, 4.561563, 31.190344], [1.733409, 4.559655, 39.005448], [4.56864, 3.897358, 24.40254], [4.554871, 3.899937, 32.209475], [4.551523, 3.903194, 40.031755], [4.640804, 3.820357, 0.373581], [0.727675, 0.309993, 25.84342], [0.724414, 0.324091, 33.654285], [0.733914, 0.321101, 41.467449], [2.10099, 3.135003, 25.840536], [2.096086, 3.144591, 33.654285], [2.096637, 3.142256, 41.471461], [1.09322, 1.729333, 28.303423], [1.086129, 1.741063, 36.118226], [1.101359, 1.722713, 43.94341], [3.91776, 1.080451, 27.250182], [3.906629, 1.079437, 35.099095], [3.926798, 1.080603, 42.904964], [1.728513, 4.546469, 28.312727], [1.734371, 4.561563, 36.118226], [1.743128, 4.556456, 43.935008], [4.561841, 3.889536, 27.29018], [4.554871, 3.899937, 35.099095], [4.565217, 3.894926, 42.920821], [4.957417, 5.396401, 21.880015], [4.913024, 5.315744, 29.745773], [4.916586, 5.316909, 37.563036], [4.933108, 5.325478, 45.377991], [3.547791, 2.488658, 29.744576], [3.544914, 2.496409, 37.563036], [3.539915, 2.496432, 45.371241], [0.040057, -0.025705, 23.88831], [0.0, 0.0, 31.69991], [0.001774, -0.001312, 39.513603], [2.821484, 2.819517, 23.892001], [2.8205, 2.8205, 31.69991], [2.819173, 2.819717, 39.517206], [2.861992, 2.805093, 0.029339], [0.002379, -0.008107, 27.79047], [0.0, 0.0, 35.608661], [0.015667, -0.011376, 43.40859], [2.824676, 2.817373, 27.791136], [2.8205, 2.8205, 35.608661], [2.825458, 2.815537, 43.426684], [2.900932, 5.324045, 25.800461], [2.890553, 5.327854, 33.654285], [2.900335, 5.324665, 41.471704], [5.572465, 2.495578, 25.845256], [5.570947, 2.507354, 33.654285], [5.569438, 2.502514, 41.466609], [2.754567, 0.33289, 22.017334], [2.745654, 0.309137, 29.745707], [2.750447, 0.313146, 37.563036], [2.734456, 0.318037, 45.402162], [0.07272, 3.131845, 29.739757], [0.070053, 3.133646, 37.563036], [0.072727, 3.105483, 45.388015]]}}, "run_times": ["r²SCAN relaxation of a strained layer in the DFT code, 4 runs (20 atoms): 33 to 115 s each on 16 vCPUs (AMD EPYC, Intel Xeon).", "r²SCAN bands and permittivity of a strained layer in the DFT code, 2 runs (20 atoms): 66 to 68 s each on 16 vCPUs (AMD EPYC, Intel Xeon).", "r²SCAN, HSE06, dielectric-dependent hybrid and spin–orbit levels of a strained layer in the DFT code, 2 runs (20 atoms): 81 to 170 s each on 16 vCPUs (AMD EPYC).", "r²SCAN relaxation of the superlattice (120 atoms): 217 s on 16 vCPUs (Intel Xeon)."]}